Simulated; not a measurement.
{"formula": "Sr2Mg3Au4Al", "space_group": "P-4m2", "property": "optical response and colour of a metal", "method": {"name": "r²SCAN", "program": "dft", "known_error": "In our tests on 21 metals, its reflectance near 633 nm missed the measured one by 4 percentage points in the median, but by 19 to 28 in copper, TiN and AuAl₂, and in an earlier test by 38 in VN."}, "notes": ["The spectrum is that of independent particles, without local fields or spin–orbit coupling. The free electrons' damping isn't calculated, but taken as 0.1 eV. The transitions between bands are smeared by 0.1 eV, and their lifetimes, which would smooth peaks and dips, are left out.", "A reflectance is a flat surface's at normal incidence, and the colour is that of its mirror reflection in daylight. They and ε are means over polarisations. The film is free-standing and has that mean ε, and the sunlight is AM1.5G. The sphere is far smaller than the wavelength, and a value for a range is a mean over photon energy.", "r²SCAN puts the filled d bands of Au too high, so any transitions from them begin too low, in a true metal by some tenths of an eV.", "The lowest plasmon is taken as the first energy at which ε₁ rises through zero with an ε₂ under 2, or under 5 if that zero is sharp. The strongest peak of energy loss can lie far higher. Over 8 eV ε₁ often grazes zero, so the plasmon can be many eV wide, and another zero could have counted. Its energy hasn't been tested against measurement."], "values": {"unscreened_plasma_energy_of_free_electrons_eV": 4.42, "least_unscreened_plasma_energy_over_polarisations_eV": 3.38, "polarisation_of_plasmon_and_onset": "across c", "lowest_plasmon_eV": 8.18, "interband_onset_eV": null, "reflectance_percent": {"450 nm": 69, "550 nm": 66, "633 nm": 70, "650 nm": 72}, "permittivity_at_633_nm": {"ε1": -12, "ε2": 12}, "interband_ε2": {"0.5 eV": 97, "0.75 eV": 57, "1 eV": 37, "1.25 eV": 26, "1.5 eV": 20, "2 eV": 12, "3 eV": 4.5, "5 eV": 4.3}, "plasmonic_quality_−ε1/ε2_at_633_nm": 1.0, "colour_CIELAB": {"L*": 86, "a*": 2, "b*": -1, "C*": 2}, "sunlight_absorbed_by_an_opaque_piece_percent": 27, "daylight_through_a_10_nm_film_percent": 32, "width_of_hyperbolic_range_eV": 0.0, "absorption_of_a_small_sphere_in_water_um2_per_um3": {"400 to 700 nm": 23, "700 to 1350 nm": 3.9}, "mean_interband_ε2_from_800_to_2500_nm": 42}, "structure": {"cell": {"a": 4.773, "c": 10.166}, "sites": [["Sr", "2g", 0, 0.5, 0.2581], ["Mg", "1a", 0, 0, 0], ["Mg", "2g", 0, 0.5, 0.6232], ["Au", "1c", 0.5, 0.5, 0.5], ["Au", "1d", 0, 0, 0.5], ["Au", "2g", 0, 0.5, 0.8841], ["Al", "1b", 0.5, 0.5, 0]], "relaxed_in": "r²SCAN", "starting_structure": "a calculated one from the Alexandria database"}, "ground_state": {"method": "r²SCAN", "program": "dft", "energy_above_hull_meV_per_atom": 47, "magnetic_order": "none"}, "notes_on_the_results": {"notes": ["The free electrons' plasma energy is 4.42 eV (4.9 across c and 3.4 along c). The plasmon is given for light polarised across c, where the crystal conducts best. That polarisation's ε₁ first rises through zero at 4.57 eV, but with an ε₂ of 3.7 that is too damped to count as a plasmon. With such a loss a zero counts only if its width is under a fifth of its energy, and this one's width is more than that energy. The lowest zero that is sharp, or has little loss, is the plasmon at 8.18 eV.", "Up to 8 eV, the mean ε₂ of the transitions between bands has a local peak of 4.5 at 5.4 eV. For light polarised across c, the ε₂ of the transitions between bands is already over 1 at 0.3 eV, the lowest energy that is looked at, so no onset is given. A clear window, in which it stays under 1 just above the plasmon, is looked for only where the plasmon lies under 5 eV.", "At 633 nm, depending on the polarisation, it reflects 72% across c and 67% along c, a contrast of 5 points.", "Between 0.5 and 5 eV, a small sphere of it in water absorbs with its most prominent peak at 3.52 eV, where its cross-section for each volume is 124 μm² per μm³ and ε is −3.0 + 2.5i for the polarisation that absorbs most. The sphere's plasmon needs ε₁ near −3.5 and a small ε₂.", "From 4.63 eV to 5.60 eV, ε₁ is negative for one polarisation and positive for another, and that is the widest of several such stretches. But to count as hyperbolic it has to be larger in size than ε₂ in both, and no such range is 0.05 eV wide. Within that stretch it comes nearest at 5.27 eV, where ε is −0.88 + 4.3i across c and 0.99 + 4.8i along c."]}, "run_times": {"this_property": ["r²SCAN single point with independent-particle optics (10 atoms, 294 k-points, 147-point k-mesh for the optics, 144 bands, k·p interpolation between the k-points): 2.9 min on 4 vCPUs (Intel Xeon)."]}}